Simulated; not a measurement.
{"formula": "FeV2O4", "space_group": "Fd-3m", "property": "relaxed structure and ground state", "method": {"name": "RPBE", "program": "dft", "in_general": "The crystal is relaxed with density functional theory in a plane-wave PAW code, using RPBE, a GGA functional, with spin. DFT starts from a learned potential's guess (PET-MAD or PET-OMat) where that lies near the starting structure, and from the starting structure too where the guess goes far. A few collinear magnetic orders are tried wherever a moment survives, and the relaxation keeps the starting symmetry unless such an order lowers it. All this is at 0 K, for perfectly ordered crystals, without zero-point energy, spin–orbit coupling, a Hubbard U or long-range dispersion forces.", "caveats": ["The ground state's runs didn't search the filling of the open d or f shell, so a state of lower energy, perhaps with a gap, may have been missed."]}, "structure": {"origin_choice": 2, "cell": {"a": 8.496}, "sites": [["Fe", "8a", 0.125, 0.125, 0.125], ["V", "16d", 0.5, 0.5, 0.5], ["O", "32e", 0.2589, 0.2589, 0.2589]], "relaxed_in": "RPBE", "starting_structure": "a measured one from the Crystallography Open Database", "before_relaxation": {"space_group": "Fd-3m", "origin_choice": 2, "cell": {"a": 8.453}, "sites": [["Fe", "8a", 0.125, 0.125, 0.125], ["V", "16d", 0.5, 0.5, 0.5], ["O", "32e", 0.261, 0.261, 0.261]]}}, "values": {"volume_Å3_per_atom": 10.95, "density_g_per_cm3": 4.8, "formation_energy_eV_per_atom": -1.786, "band_gap_eV": 0.0, "magnetic_order": "ferrimagnetic", "net_spin_moment_μB_per_formula_unit": 0.0, "largest_atomic_spin_moment_μB": 3.2}, "measured": ["Measured at an unlisted temperature: a = 8.453 Å (Reuter et al., Zeitschrift für anorganische und allgemeine Chemie, 1969; COD 9012329). The relaxed volume is 1.5% larger. In the measured cell, the relaxed fractional coordinates put every atom within 0.04 Å of its measured place."], "notes_on_the_results": {"notes": ["Relaxed FeV₂O₄: space group Fd-3m, 14 atoms in the primitive cell, 10.95 Å³ per atom, 4.80 g/cm³", "Neighbours: Fe has 4 O at 1.97 Å [FeO₄ tetrahedron]. V has 6 O at 2.05 Å [VO₆ octahedron, angles 86 to 94°]. O has 1 Fe at 1.97 Å and 3 V at 2.05 Å. The shortest V–V distance is 3.00 Å, Fe–V 3.52 Å and Fe–Fe 3.68 Å.", "Formation energy: −1.786 eV per atom, from ferromagnetic bcc Fe (space group Im-3m), bcc V (space group Im-3m) and O₂ molecules.", "Magnetism: ferrimagnetic, with no net moment. Spins are parallel out to 3.00 Å, and opposed in all of the Fe–V pairs at 3.52 Å and in none of the Fe–Fe pairs at 3.68 Å. The moments within atomic spheres, whose radii are about 0.4 of each atom's shortest bond and so grow with it, are Fe 3.20, V −1.54, O 0.08 μB.", "This is the lowest state found from 20 collinear starts. On the structure relaxed from parallel spins, rougher runs with fewer k-points give the states these energies in meV per Fe or V atom, by the share of pairs that are opposed: this order (none of V–V at 3.02 Å, all of Fe–V at 3.54 Å and none of Fe–Fe at 3.70 Å), −171; half of V–V at 3.02 Å, 3/4 of Fe–V at 3.54 Å and none of Fe–Fe at 3.70 Å, −139; 2/3 of V–V at 3.02 Å, half of Fe–V at 3.54 Å and all of Fe–Fe at 3.70 Å, −123; parallel, 0. With each relaxed and with the full k-points, this state lies 178 meV per Fe or V atom below parallel spins. The list leaves out further states, from −114 up.", "Band gap (RPBE): none, so it is a metal. The density of states at the Fermi level, averaged over about 0.1 eV, is 1.07 per eV per atom. Its spin polarisation is 100%, in favour of the spin of the negative moments. It is a half-metal: the spin of the positive moments has a gap of 2.03 eV, with the Fermi level 1.64 eV above the gap's lower edge."]}, "run_times": {"this_calculation": ["RPBE single point, 29 runs: from 4 s (14 atoms, 5×5×5 k-mesh, light settings) to 40 s (28 atoms, 64 k-points, spin-polarised, light settings) on 4 vCPUs, summing to 4.7 min.", "RPBE single point (28 atoms, 64 k-points, spin-polarised, light settings): 10 s on 16 vCPUs (AMD EPYC).", "RPBE relaxation, 2 runs (14 atoms, 6×6×6 k-mesh, spin-polarised, 5 steps): 13 to 15 s each on 4 vCPUs.", "RPBE relaxation (14 atoms, 6×6×6 k-mesh, spin-polarised, 8 steps): 30 s on 16 vCPUs (AMD EPYC).", "RPBE single point with band energies (14 atoms, 8×8×8 k-mesh, bands at 68 k-points, spin-polarised): 28 s on 16 vCPUs (Intel Xeon).", "RPBE single point with band energies (14 atoms, 8×8×8 k-mesh, bands at 2 k-points, spin-polarised): 8 s on 4 vCPUs (AMD EPYC).", "Together these used 39 vCPU-minutes."]}}